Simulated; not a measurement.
{"formula": "Ba5Nb4O15", "space_group": "P-3m1", "property": "the band gap in LAK, TASK, mTASK or HLE17, semilocal stand-ins for a hybrid", "method": {"name": "a meta-GGA made for gaps, starting from the crystal as relaxed in r²SCAN", "program": "VASP 6.6.1", "settings": {"functional": "HLE17"}, "run_in": "HLE17", "in_general": "Each meta-GGA is self-consistent on the ground state's structure and magnetic order, without spin–orbit coupling. Against measured gaps, our mean signed errors for s–p semiconductors and for insulators over 4.5 eV were: TASK +0.1 and −0.5 eV, mTASK +0.4 and +0.5, LAK −0.2 and −2.4, HLE17 −0.3 and −1.7, and r²SCAN −0.6 and −2.5. All were low for oxides with empty d shells, and TASK averaged −0.7 in oxides and fluorides. VASP gives the levels, and our own scripts find the band edges. Any check in GPAW calls Libxc through a wrapper of our own for LAK and HLE17, and makes some of its PAW files afresh.", "caveats": ["HLE17's authors scaled its exchange and correlation empirically, partly to match semiconductors' measured band gaps, and this crystal may have been among those used."]}, "structure": {"cell": {"a": 5.811, "c": 11.821}, "sites": [["Ba", "1a", 0, 0, 0], ["Ba", "2d", "1/3", "2/3", 0.2083], ["Ba", "2d", "1/3", "2/3", 0.5708], ["Nb", "2c", 0, 0, 0.317], ["Nb", "2d", "1/3", "2/3", 0.8948], ["O", "3e", 0.5, 0, 0], ["O", "6i", 0.1634, 0.8366, 0.3871], ["O", "6i", 0.1696, 0.8304, 0.8082]], "relaxed_in": "r²SCAN", "starting_structure": "a measured one from the Crystallography Open Database"}, "values": {"band_gap_in_HLE17_in_eV": 2.95, "excess_of_the_least_direct_gap_over_the_band_gap_in_HLE17_in_eV": 0}, "notes_on_the_results": {"notes": ["Band gap in HLE17, by VASP, on the structure that r²SCAN gave: 2.95 eV, direct, at Γ.", "Band gap in r²SCAN itself, by our DFT code in the ground state: 3.21 eV, indirect, from A to Γ."]}, "run_times": {"this_calculation": ["VASP, HLE17 ground state and band-edge search (24 atoms, 36 k-points): 12 min on 16 vCPUs (AMD EPYC)."]}}